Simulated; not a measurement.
{"formula": "KTlHgSnTe4", "space_group": "I222", "property": "lattice thermal conductivity", "of": {"temperature_K": 300}, "method": {"name": "the phonons' Boltzmann equation with three-phonon, four-phonon and isotope scattering, and wave-like tunnelling between branches, on forces from r²SCAN+rVV10", "program": "The DFT code, phono3py 4.13 and FourPhonon 1.3, with our own scripts for the force constants", "known_error": "In our test of r²SCAN near 300 K on 7 crystals with such strongly damped phonons, it was typically a factor of 1.4 from the measured value, and mostly too low."}, "notes": ["The crystal is taken as perfectly ordered, and any mixing of its elements on one kind of site, as in a solid solution, would usually lower the conductivity, and greatly if their masses differ widely.", "The conductivity is a mean over directions, for the perfect lattice as it is at 0 K, whether or not that survives to this temperature.", "The force constants were fitted to the forces in 178 randomly displaced supercells, with Born charges found by perturbation theory with r²SCAN.", "The strongest bonds set the cubic forces' share, which says little of a loosely held atom.", "The carriers' medians are weighted by the heat that each mode carries, and that of the free path needn't be the product of the other two. These medians follow whichever modes still carry the heat, so more scattering can raise them.", "Branches are counted from the lowest at each wavevector.", "The phonons' mesh has 1,458 wavevectors, and a listed mode's share of the heat is that of all its equivalent wavevectors together. The modes nearest Γ also stand for the longer waves that the mesh misses, so their shares, and those of the lowest frequencies, depend on the mesh. The four-phonon rates are sampled at random, so the lifetime and share of a mode that is scattered mostly that way can be far off.", "Tunnelling between branches is in the conductivity, and is left out of the shares of the heat and of the medians.", "Wavevectors q are in the reciprocal axes of the conventional cell.", "The vibrations are calculated without spin–orbit coupling, which can shift them with such heavy atoms.", "The remaining notes are on the crystal's structure and ground state.", "Without spin–orbit coupling, a narrow gap in r²SCAN+rVV10 of a compound of Sb, Te, Hg or Tl can be too wide as well as too narrow.", "With spin–orbit coupling a gap in r²SCAN+rVV10 is usually too narrow, so it needn't be nearer the real one than the gap without."], "caution": "Some of these results are doubtful; see the notes after them.", "structure": {"cell": {"a": 7.276, "b": 8.448, "c": 8.558}, "sites": [["K", "2a", 0, 0, 0], ["Tl", "2b", 0.5, 0, 0], ["Hg", "2d", 0, 0.5, 0], ["Sn", "2c", 0, 0, 0.5], ["Te", "8k", 0.2391, 0.1814, 0.6803]], "relaxed_in": "r²SCAN+rVV10", "starting_structure": "a calculated one from the Open Quantum Materials Database"}, "values": {"conductivity_W_per_m_K": 0.36, "conductivity_by_axis_W_per_m_K": {"a": 0.48, "b": 0.32, "c": 0.3}, "isotopically_pure_conductivity_W_per_m_K": 0.37, "conductivity_in_100_nm_grains_W_per_m_K": 0.31, "conductivity_by_axis_within_one_100_nm_grain_W_per_m_K": {"a": 0.41, "b": 0.27, "c": 0.25}, "frequency_below_which_heat_is_carried_in_100_nm_grains_cm-1": {"50%": 25, "90%": 68}, "percent_of_heat_by_the_lowest_three_branches_in_100_nm_grains": 60, "lattice_thermal_diffusivity_mm2_per_s": 0.29, "isochoric_heat_capacity_MJ_per_m3_K": 1.24, "heat_carriers": {"median_free_path_nm": 14, "median_speed_km_per_s": 1.2, "median_lifetime_ps": 8.9, "percent_of_heat_capacity_that_carries_half_the_heat": 0.57}, "frequency_below_which_heat_is_carried_cm-1": {"50%": 20, "90%": 62}, "percent_of_heat_by_frequency_cm-1": {"0 to 10": 16, "10 to 20": 35, "20 to 30": 20, "30 to 40": 7, "40 to 50": 8, "50 to 60": 4, "60 to 70": 4, "70 to 80": 2, "over 80": 5}, "percent_of_heat_by_branch": {"1": 17, "2": 27, "3": 21, "4": 10, "5": 2, "6": 3, "7 to 24": 19}, "modes_that_carry_the_most_heat": [{"branch": 3, "at": "q = (1/9, 0, 0)", "equivalent_wavevectors": 2, "frequency_cm-1": 15, "speed_km_per_s": 2.8, "lifetime_ps": 30, "percent_of_heat": 3.7}, {"branch": 2, "at": "q = (1/9, 1/9, 1/9)", "equivalent_wavevectors": 8, "frequency_cm-1": 12, "speed_km_per_s": 1.4, "lifetime_ps": 27, "percent_of_heat": 2.3}, {"branch": 3, "at": "q = (0, 0, 1/9)", "equivalent_wavevectors": 2, "frequency_cm-1": 10, "speed_km_per_s": 2.3, "lifetime_ps": 35, "percent_of_heat": 2.2}, {"branch": 3, "at": "q = (0, 1/9, 0)", "equivalent_wavevectors": 2, "frequency_cm-1": 10, "speed_km_per_s": 2.3, "lifetime_ps": 31, "percent_of_heat": 2.1}, {"branch": 1, "at": "q = (1/9, 0, 0)", "equivalent_wavevectors": 2, "frequency_cm-1": 5, "speed_km_per_s": 1.6, "lifetime_ps": 48, "percent_of_heat": 2.0}, {"branch": 2, "at": "q = (0, 1/9, 0)", "equivalent_wavevectors": 2, "frequency_cm-1": 6, "speed_km_per_s": 1.4, "lifetime_ps": 65, "percent_of_heat": 1.7}, {"branch": 3, "at": "q = (0, 1/9, 1/9)", "equivalent_wavevectors": 4, "frequency_cm-1": 15, "speed_km_per_s": 2.3, "lifetime_ps": 15, "percent_of_heat": 1.7}, {"branch": 1, "at": "q = (0, 0, 1/9)", "equivalent_wavevectors": 2, "frequency_cm-1": 6, "speed_km_per_s": 1.4, "lifetime_ps": 65, "percent_of_heat": 1.6}], "heat_capacity_weighted_anharmonic_linewidth_percent_of_frequency": 6.1, "cubic_forces_at_classical_thermal_displacements_percent_of_harmonic": 24, "four_phonon_percent_of_heat_carrying_phonons_scattering": 23, "tunnelling_percent_of_conductivity": 19}, "ground_state": {"method": "r²SCAN+rVV10", "program": "dft", "energy_above_hull_meV_per_atom": 0, "magnetic_order": "none"}, "notes_on_the_results": {"notes": ["The conductivity would be 27% higher without four-phonon scattering, and unchanged in the relaxation-time approximation.", "Our own correction for the longest sound waves, which phono3py's mesh samples poorly, gives 11% of the conductivity.", "The grains' walls are taken to scatter every phonon. The conductivity in grains includes 0.07 W/(m K) of tunnelling, which was calculated again with the walls' scattering added to the modes' widths. The values by axis within one grain include tunnelling.", "Tunnelling isn't calculated again for the mean values without four-phonon scattering and with one isotope of each element, but is held at 0.07 W/(m K).", "By the fitted force constants, the lowest optical mode at Γ is 23 cm⁻¹, moving the atoms mostly along c, with 66% of its kinetic energy on Tl, 23% on Hg and 11% on Te; and the lowest mode of the waves that double the cell, at the zone-boundary point q = (0, 0, 1), is 20 cm⁻¹, moving the atoms mostly along c, with 63% of its kinetic energy on Tl and 31% on Hg. Under 40 cm⁻¹ the fit can be off by tens of cm⁻¹, and can hide a weak instability. A mode can be low because its atoms are heavy, so these shares needn't show which atom is held most loosely.", "At 300 K its phonons are strongly damped. Heat then also shifts their frequencies, which is left out, and can change the value by a third or more.", "A separate calculation of its harmonic spectrum, by frozen waves, found no imaginary mode at its own wavevectors."]}, "run_times": {"this_property": ["Drawing of randomly displaced supercells: 3 s on 4 vCPUs (Intel Xeon).", "r²SCAN+rVV10 single point, 150 runs: from 5 s (32 atoms, 6 k-points) to 43 s (40 atoms, 2×2×2 k-mesh) on 16 vCPUs, summing to 41 min.", "r²SCAN+rVV10 single point, 32 runs (24 atoms): from 34 s (2×2×2 k-mesh) to 65 s (9 k-points) on 4 vCPUs (Intel Xeon), summing to 26 min.", "r²SCAN DFPT permittivity and Born charges with their ground state (8 atoms, 96 k-points, further k-points of its own for the field's response): 57 s on 16 vCPUs (Intel Xeon).", "phono3py and FourPhonon, phonon Boltzmann transport with three-phonon scattering and randomly sampled four-phonon processes, after a fit of force constants to given forces (8 atoms, 1,458 three-phonon q-points): 5.1 min on 16 vCPUs (AMD EPYC).", "Together these used 14 vCPU-hours."]}}